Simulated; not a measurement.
{"material": "amorphous Hf₅₂Ti₂₆Zr₂₂ oxide", "nominal_atomic_percent": {"Hf": 17.33, "O": 66.67, "Ti": 8.67, "Zr": 7.33}, "how_its_cells_were_made": "The learned potential PET-MAD-S 1.6 cooled 6 melts of about 100 atoms (starting temperature 4100 to 4500 K) at 91 to 99 K/ps, with its pressure corrected to DFT's, to 45% of their starting temperature, and then to 300 K in a few ps. VASP, in r²SCAN+rVV10 without spin, then relaxed each glass's atoms and volume at 0 K. Springs kept the hot anions from pairing. So fast a quench leaves more disorder than a real glass has, and the composition may really crystallise or unmix.", "cell": "Number 5 of 6. One cell's values scatter about the glass's.", "atoms_in_the_cell": {"Hf": 17, "O": 66, "Ti": 8, "Zr": 8}, "structure": {"method": "A learned potential's quench, last relaxed in r²SCAN+rVV10 by our DFT code.", "cubic_cell_side_angstrom": 10.69, "positions_angstrom": {"Hf": [[1.98, 9.15, 10.43], [3.38, 5.55, 4.97], [3.28, 4.21, 8.19], [5.33, 8.6, 4.88], [2.26, 7.8, 7.22], [6.43, 6.65, 2.41], [6.24, 4.62, 9.77], [9.26, 3.41, 9.0], [1.38, 1.23, 8.13], [3.21, 6.21, 1.87], [0.38, 4.68, 6.42], [1.19, 10.54, 5.08], [6.1, 1.33, 4.24], [1.89, 0.93, 2.03], [4.84, 3.45, 2.02], [6.28, 2.26, 7.37], [4.93, 7.54, 9.59]], "O": [[9.75, 3.14, 6.93], [7.89, 0.31, 4.21], [0.5, 7.95, 0.77], [8.62, 8.7, 7.17], [2.2, 5.76, 6.84], [10.66, 3.9, 10.41], [9.65, 2.31, 4.34], [1.21, 5.46, 1.24], [10.34, 1.62, 8.99], [5.12, 10.25, 3.68], [1.18, 2.89, 1.9], [0.25, 0.04, 3.24], [1.31, 7.57, 9.01], [10.59, 0.57, 6.4], [1.67, 10.05, 8.65], [3.84, 8.29, 8.17], [2.03, 5.01, 9.53], [1.78, 3.14, 7.12], [8.55, 9.94, 9.43], [6.13, 9.55, 6.36], [4.14, 4.07, 6.22], [5.67, 5.33, 1.11], [5.96, 0.27, 1.07], [7.55, 5.41, 3.71], [10.48, 6.83, 6.23], [4.02, 7.28, 5.67], [2.43, 2.4, 9.53], [4.57, 5.63, 8.94], [8.25, 7.09, 1.51], [3.37, 7.55, 0.33], [6.93, 7.75, 4.18], [10.19, 6.42, 3.09], [6.9, 2.81, 2.81], [1.77, 8.81, 5.59], [8.14, 4.4, 10.64], [3.64, 1.78, 1.3], [6.0, 0.72, 8.64], [10.21, 5.24, 8.25], [6.0, 8.14, 0.84], [3.35, 4.36, 1.02], [2.5, 0.76, 6.44], [7.35, 3.78, 8.24], [8.98, 1.32, 1.73], [4.5, 2.52, 3.76], [2.65, 9.73, 1.89], [9.32, 7.19, 9.54], [6.79, 6.55, 9.61], [5.05, 1.47, 5.96], [4.88, 3.04, 8.75], [7.32, 2.73, 5.4], [7.99, 6.22, 6.51], [3.91, 10.06, 10.4], [7.88, 0.96, 7.14], [4.52, 5.16, 3.31], [8.97, 9.54, 1.29], [9.8, 4.77, 4.8], [1.74, 4.02, 4.71], [2.34, 1.14, 3.98], [9.23, 3.87, 2.33], [6.36, 8.88, 9.03], [8.26, 2.01, 10.2], [2.1, 6.18, 3.51], [0.86, 0.16, 0.39], [9.4, 8.69, 3.71], [4.61, 7.68, 2.87], [6.02, 2.92, 0.41]], "Ti": [[9.16, 7.0, 7.59], [8.31, 3.7, 3.98], [8.0, 2.94, 1.13], [9.86, 7.88, 2.08], [1.74, 3.61, 0.18], [9.12, 10.58, 2.96], [7.27, 9.88, 7.75], [9.17, 1.69, 5.95]], "Zr": [[0.36, 6.15, 10.1], [3.18, 2.36, 5.41], [4.66, 9.52, 1.69], [8.83, 6.81, 4.72], [4.96, 1.15, 10.3], [0.48, 4.57, 3.02], [7.82, 8.26, 10.41], [9.54, 0.47, 10.58]]}}, "density": {"method": "The volume that VASP's r²SCAN+rVV10 gave after the learned potential's quench.", "known_error": "It was 4% from the measured density (root mean square) in 45 oxide glasses and dense films.", "g_per_cm3": 7.07}, "thermal_conductivity": {"method": "Calculated by the harmonic theory of Allen and Feldman, in r²SCAN+rVV10 without spin, by our plane-wave PAW DFT code. That relaxed the cell's atoms again at its volume, to 0.003 eV/Å, and found its force constants by perturbation theory, at 500 eV and Γ. They were interpolated to 4×4×4 wavevectors, with the long-ranged forces of the Born charges. A mode's diffusivity sums its couplings to the others by the heat flux, and we gave that sum's delta function a Gaussian's standard deviation of 1.2 meV, which is four spacings of the lower half of the modes. The modes have Bose–Einstein statistics, and the structure is frozen at every temperature. Anharmonicity, the long free paths of sound waves, any electrons' heat and a film's interfaces are left out.", "known_error": "It usually reads low, and it failed its check on films. For about 55 bulk oxide glasses at room temperature, it gave a median 0.8 of the measured value, and 0.65 to 1.1 for eight in ten. About a quarter of those were measured as diffusivities, which we multiplied by our own heat capacities. For 19 oxide and nitride films the median was 0.8 too, but that range was 0.5 to 1.6, and it predicted the changes between one laboratory's films no better than assuming none. In–Zn and In–Ga–Zn oxides read 0.45 to 0.75, and no oxide of Hf or Zr could be checked. Other temperatures are nearly unchecked, and the cold values can be much lower still, as Si₃N₄'s was at 100 K.", "at_300_k_w_per_m_k": 0.865, "along_x_y_and_z_at_300_k_w_per_m_k": [0.794, 0.869, 0.932], "by_temperature_w_per_m_k": {"100 K": 0.392, "150 K": 0.563, "200 K": 0.696, "250 K": 0.794, "300 K": 0.865, "400 K": 0.955, "500 K": 1.01, "600 K": 1.04}}, "dielectric_response": {"method": "Perturbation theory in r²SCAN+rVV10 by our DFT code, on a shifted 2×2×2 mesh, with the ions' part from the harmonic modes at Γ. One soft mode can dominate that part in a cell.", "known_error": "These weren't themselves checked against measurements. In 356 oxide cells both constants were a median 2% above those of a method in VASP, whose static constant erred by about 25% against measured oxides. That one was 1.6 to 1.8 times too high for five of nine films with much La or Zr, and only 0.4 to 0.6 of the four highest measured constants, those of Nb₂O₅, SrTa₂O₆, LaLuO₃ and a bismuth borate.", "electronic_dielectric_constant": 4.61, "static_dielectric_constant": 20.8, "mean_born_charges_e": {"Hf": 5.07, "O": -2.53, "Ti": 4.94, "Zr": 5.13}}, "run_times": ["r²SCAN+rVV10 relaxation, perturbation theory with a field and Allen–Feldman sums in our DFT code (99 atoms): 668 s on 16 vCPUs (AMD EPYC)."]}